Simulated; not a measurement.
{"formula": "AgGeSbO5", "space_group": "C2/c", "property": "point defect", "of": {"defect": "Sr on Ag's site"}, "method": {"name": "r²SCAN supercell at one k-point, searched from several starting structures in PBEsol, corrected for its size, and set against HSE06's band edges", "program": "VASP 6.6.1, with our DFT code for the band edges and the permittivity, and pydefect 0.10.1 for the correction"}, "notes": ["Charges from +1 to −1 were calculated, in a supercell of 80 atoms whose images lie 10.3 Å apart. There, at one mean-value k-point, away from Γ, VASP relaxed ten defect structures with PBEsol, and then, with r²SCAN, the best at each charge that the defect held. A relaxation stops, often at its first step in the second functional, once it is predicted to gain under 4 meV more in the first or 8 meV in the second, and that gain is counted. One that runs out of steps may have up to 50 meV left. The size correction (after Kumagai and Oba) uses a static permittivity of 9.2 to 12.0 by axis.", "Only the nearest neighbours are listed, so longer bonds may be left out.", "The remaining notes are on the crystal's structure and ground state.", "r²SCAN puts Cu's and Ag's filled d levels too high, so such a compound's gap is typically 0.8 to 1.5 eV too narrow, and can close."], "caution": "Some of these results are doubtful; see the notes after them.", "values": {"host_band_gap_eV": 2.1, "stable_charges": [1, 0], "further_charges_may_be_stable": true, "transition_levels": [{"charges": "+1/0", "above_valence_band_eV": null, "below_conduction_band_eV": null}], "formation_energy_with_fermi_level_at_valence_band_top_eV": {"+1": -0.74, "0": null}, "formation_energy_with_fermi_level_in_mid_gap_eV": 0.32, "growth_for_these_energies": {"favours_the_defect": "most", "chemical_potentials_from_elements_at_0_K_eV": {"Sr": -7.22, "Ag": 0.0}, "in_equilibrium_with": ["the phases into which the crystal would decompose, in its place", "elemental Ag", "solid AgSbO₃ from the Materials Project", "solid SrSb₂O₆ from the Materials Project"]}}, "structure": {"cell": {"a": 6.84, "b": 8.999, "c": 7.301, "beta": 115.1}, "sites": [["Ag", "4e", 0, 0.3361, 0.25], ["Ge", "4e", 0, 0.6876, 0.25], ["Sb", "4a", 0, 0, 0], ["O", "4e", 0, 0.0754, 0.25], ["O", "8f", 0.1061, 0.2003, 0.6164], ["O", "8f", 0.1964, 0.4319, 0.9195]], "relaxed_in": "r²SCAN", "starting_structure": "a calculated one from the Alexandria database"}, "ground_state": {"method": "r²SCAN", "program": "our DFT code", "energy_above_hull_meV_per_atom": 17, "magnetic_order": "none"}, "notes_on_the_results": {"notes": ["Aligned by the mean electrostatic potential, HSE06's valence-band top lies 0.96 eV below r²SCAN's, and its conduction-band bottom 0.36 eV above r²SCAN's, whose gap is 0.79 eV with the supercell's settings. These values leave out spin–orbit coupling, which narrows the ground state's gap by 0.05 eV. Unless it is said below, a deep level stays put while those edges move, so its depth changes by that edge's shift.", "The level (+1/0) isn't settled: at a charge of 0, not every starting structure settled in the search for a distortion that traps its electron. It isn't known whether the defect can turn negative.", "At a charge of +1, it has 7 O at 2.39 to 2.64 Å, where Ag had 7 O at 2.35 to 2.74 Å.", "These energies put the crystal 17 meV per atom above its competing phases of other formulas, which is within the functional's error, so it is taken as level with them, which narrows the chemical potentials' range or fixes them.", "At a charge of −1 the extra electrons spread widely from each of the search's usual starting structures that settled in PBEsol, whose conduction band lies too low. So four distorted starting structures were relaxed again at a k-point where that band lies 0.93 eV higher. None gave a settled structure with those electrons localised in the gap. A DX centre isn't ruled out.", "These further numbers aren't settled. With a calculated band mass of 0.32 free-electron masses, a hydrogen-like model would bind the electron at a charge of 0 by roughly 0.041 eV.", "These numbers aren't settled, and are only for information. With the Fermi level at the valence-band top, the formation energy came out at 1.33 eV or less at a charge of 0. A bound isn't a run's energy, but that of the next charge with a weakly bound carrier added.", "O₂ is taken as no richer than at 1000 K and 1 bar, and all else is at 0 K. With the Fermi level less than 0.74 eV above the valence-band top its energy is below zero, so it would form until it had pushed the Fermi level back."], "on_the_method": {"known_error": "Twenty donors' levels were 0.15 eV from measured ones on average, but the seven deeper than 0.1 eV were 0.4 off and the worst 1.4; formation energies were 0.5 eV off for Schottky and Frenkel pairs, nearly all in halides, and a like calculation of neutral oxygen vacancies was 0.8 eV off."}}, "run_times": {"this_property": ["Our DFT code, r²SCAN single point (16 atoms, 48 k-points): 9 s on 4 vCPUs (Intel Xeon).", "Our DFT code, HSE06 single point with band energies (16 atoms, 84 k-points, bands at 2 k-points): 87 s on 16 vCPUs (AMD EPYC).", "Our DFT code, r²SCAN single point with band energies (16 atoms, 100 k-points, bands at 4 k-points): 13 s on 4 vCPUs (Intel Xeon).", "Our DFT code, r²SCAN DFPT Γ-point phonons, permittivity and Born charges with their ground state (16 atoms, 120 k-points, further k-points of its own for the field's response): 1.9 min on 16 vCPUs (AMD EPYC).", "pydefect, finite-size charge corrections, 9 runs: 2 to 3 s each on 4 vCPUs (AMD EPYC), summing to 26 s.", "Its runs, timed or not, include those on the perfect crystal, and any on an element, but not those behind its hull of competing phases."]}}